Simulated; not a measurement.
{"formula": "TlSbP2S6", "space_group": "P2_1", "property": "point defect", "of": {"defect": "Sb vacancy"}, "method": {"name": "r²SCAN+rVV10 supercell at one k-point, searched from several starting structures in PBEsol, corrected for its size, and set against HSE06's band edges", "program": "VASP 6.6.1, with our DFT code for the band edges and the permittivity, and pydefect 0.10.1 for the correction"}, "notes": ["Charges from +3 to −5 were calculated, in a supercell of 60 atoms whose images lie 10.1 Å apart. There, at one mean-value k-point, away from Γ, VASP relaxed 71 defect structures with PBEsol, and then, with r²SCAN+rVV10, the best at each charge that the defect held. A relaxation stops, often at its first step in the second functional, once it is predicted to gain under 4 meV more in the first or 8 meV in the second, and that gain is counted. One that runs out of steps may have up to 50 meV left. The size correction (after Kumagai and Oba) uses a static permittivity of 13 to 24 by axis.", "The remaining notes are on the crystal's structure and ground state.", "The gap in r²SCAN+rVV10 is typically 20 to 30% too narrow, by our tests."], "caution": "Some of these results are doubtful; see the notes after them.", "values": {"host_band_gap_eV": 2.63, "stable_charges": null, "transition_levels": [{"charges": "0/-1", "above_valence_band_eV": null, "below_conduction_band_eV": null}, {"charges": "-1/-3", "above_valence_band_eV": 0.89, "below_conduction_band_eV": 1.75}, {"charges": "-3/-4", "above_valence_band_eV": 2.52, "below_conduction_band_eV": 0.11}], "formation_energy_with_fermi_level_at_valence_band_top_eV": {"+3": 1.19, "+1": 1.3, "0": null, "-1": 2.58, "-3": 4.36, "-4": 6.88, "-5": 9.61}, "formation_energy_with_fermi_level_in_mid_gap_eV": 0.41, "growth_for_these_energies": {"favours_the_defect": "most", "chemical_potentials_from_elements_at_0_K_eV": {"Sb": -0.97}, "in_equilibrium_with": ["solid P₄S₁₀ from the Materials Project", "solid Tl₂P₂S₆ from the Materials Project", "solid TlSbP₂S₇ (structure by analogy)"]}, "opposite_growth": {"chemical_potentials_from_elements_at_0_K_eV": {"Sb": -0.01}, "in_equilibrium_with": ["elemental P", "solid Sb₂S₃ from the Materials Project", "solid Tl₄P₂S₆ from the Materials Project"], "adds_to_formation_energy_eV": 0.97}, "unpaired_electrons": {"-1": 0, "-3": 0, "-4": 1}}, "structure": {"cell": {"a": 6.592, "b": 7.667, "c": 9.597, "beta": 91.13}, "sites": [["Tl", "2a", 0.1898, 0, 0.006], ["Sb", "2a", 0.3159, 0.7119, 0.4834], ["P", "2a", 0.1939, 0.2917, 0.3259], ["P", "2a", 0.3002, 0.5106, 0.1916], ["S", "2a", 0.0707, 0.7062, 0.7529], ["S", "2a", 0.0897, 0.6964, 0.2291], ["S", "2a", 0.1683, 0.4069, 0.5206], ["S", "2a", 0.3309, 0.4247, 0.0003], ["S", "2a", 0.4123, 0.1014, 0.3245], ["S", "2a", 0.441, 0.0863, 0.6991]], "relaxed_in": "r²SCAN+rVV10", "starting_structure": "a calculated one from the Materials Project"}, "ground_state": {"method": "r²SCAN+rVV10", "program": "our DFT code", "energy_above_hull_meV_per_atom": 0, "magnetic_order": "none"}, "notes_on_the_results": {"notes": ["Aligned by the mean electrostatic potential, HSE06's valence-band top lies 0.26 eV below r²SCAN+rVV10's, and its conduction-band bottom 0.22 eV above r²SCAN+rVV10's, whose gap is 2.15 eV with the supercell's settings. These values leave out spin–orbit coupling, which narrows the ground state's gap by 0.06 eV. Unless it is said below, a deep level stays put while those edges move, so its depth changes by that edge's shift.", "The level (0/−1) isn't settled: at a charge of 0, its hole might trap itself in so polar a crystal, and no distortion that would trap it was calculated. Whatever that state's energy, the charges +1 and −1 cross 0.64 eV above the valence-band top and 1.99 eV below the conduction-band bottom, so the acceptor level is at least that deep. The level (−1/−3) is where those two charges cross, but the charge −2 may be stable between them, since its hole might trap itself in so polar a crystal, and no distortion that would trap it was calculated. The charge of −1 may not be stable at all, since the state at a charge of −2 may lie lower.", "At a charge of −4, with one unpaired electron and 59% of the atoms' spin on one Sb, its 5 nearest S (at first 2.56 to 3.08 Å away) move by up to 0.3 Å outwards, and 4 atoms have between them formed 2 S–Sb bonds of 2.72 to 2.78 Å. At a charge of −3, its 5 nearest S (at first 2.56 to 3.08 Å away) move by up to 0.3 Å outwards, and one S and one Sb have formed a bond of 2.60 Å. At a charge of −1, one S atom nearby moves 2.7 Å, into the empty site, and then has 2 S at 2.03 to 2.11 Å. At a charge of +1, one S atom nearby moves 2.5 Å, into the empty site, and then has 2 S at 2.03 to 2.14 Å. At a charge of +3, one S atom nearby moves 2.1 Å, into the empty site, and then has 2 S at 2.01 to 2.19 Å.", "At a charge of +3 and +1 at least one starting structure didn't settle, or rearranged the whole cell, and is left out. At the higher charges, the vacancy's holes can bond the anions around it in many ways. So further starting structures brought those anions together, or moved one towards the empty site. The most promising new structures, if any, were also relaxed in r²SCAN+rVV10, and count where it finds them clearly lower. A still lower one isn't ruled out. That near the conduction-band bottom, and at so high a charge, (−3/−4) may not lie in the gap at all, given the error of the correction for the cell's size.", "These further numbers aren't settled. States at a charge of 0 and −2 aren't counted, since a carrier might trap itself more deeply. If they are counted, then by r²SCAN+rVV10's own states, at +3, +2, +1, 0, −1, −2, −3, −4 and −5, the metastable (−2/−3) lies 0.27 eV above the valence-band top, (+1/0) lies 0.58 eV above the valence-band top and (0/−1) lies 0.70 eV above the valence-band top. A carrier in a wide orbital is counted from its band edge there, and moves with it from r²SCAN to HSE06. The energy of so spread a hole depends on the cell. At its one k-point, the perfect crystal's highest filled level lies 0.13 eV below the valence-band top.", "Whether a charge more positive than 0 is stable isn't known, since that turns on an energy that this method can't give.", "These numbers aren't settled, and are only for information. The charges that came out stable are +3, +1, −1, −3 and −4. With the Fermi level at the valence-band top, the formation energy came out at 2.36 eV at a charge of +2 and 2.51 eV or less at 0. A bound isn't a run's energy, but that of the next charge with a weakly bound carrier added. Counted from the valence-band top, the runs put the level (+3/+1) at 0.05 eV and the level (+1/−1) at 0.64 eV.", "With the Fermi level less than 1.18 eV below the conduction-band bottom its energy is below zero, so it would form until it had pushed the Fermi level back.", "At a charge of −5, where it isn't stable, the last carriers may be the band's own, which only so small a cell holds near the defect. The size correction reaches 3.2 eV, so the energy at a charge of −4 and −5 is less sure. The level (−3/−4) lies inside r²SCAN's own conduction band, and would leave the gap if it moved with that edge to HSE06's. By this method, the last electron at a charge of −4 is bound hardly more deeply, if at all, than one that traps itself in the perfect crystal, which gains 0.40 eV with its self-interaction avoided. So it may belong or pass to the host, and that charge may not be stable. Only the nearest neighbours are listed, so longer bonds may be left out. In such a compound of Tl, HSE06's gap may be too wide as well as too narrow, and the levels' depths err with it. The edges' error also passes into the formation energies of charged states, and of those with a shallow or localised carrier."], "on_the_method": {"known_error": "This sort of defect wasn't checked systematically, but donors' levels deeper than 0.1 eV were 0.4 eV from measured ones on average, and anion vacancies' 0.6 eV; formation energies were 0.5 eV off for Schottky and Frenkel pairs, nearly all in halides, and a like calculation of neutral oxygen vacancies was 0.8 eV off."}}, "run_times": {"this_property": ["Our DFT code, r²SCAN single point (20 atoms, 24 k-points): 18 s on 4 vCPUs (AMD EPYC).", "Our DFT code, r²SCAN single point (20 atoms, 80 k-points): 13 s on 16 vCPUs (AMD EPYC).", "Our DFT code, r²SCAN single point with band energies, 3 runs (20 atoms, 24 k-points): from 12 s (bands at 20 k-points) to 23 s (bands at 74 k-points) on 16 vCPUs (AMD EPYC), summing to 51 s.", "Our DFT code, HSE06 single point with band energies (20 atoms, 24 k-points, bands at 3 k-points): 1.8 min on 32 vCPUs (Intel Xeon).", "Our DFT code, r²SCAN single point with band energies (20 atoms, 36 k-points, bands at 4 k-points): 36 s on 4 vCPUs (Intel Xeon).", "Our DFT code, r²SCAN DFPT Γ-point phonons, permittivity and Born charges with their ground state (20 atoms, 36 k-points, further k-points of its own for the field's response): 67 s on 16 vCPUs (AMD EPYC).", "pydefect, finite-size charge corrections, 107 runs: 1 to 3 s each on 4 vCPUs, summing to 3.6 min.", "Its runs, timed or not, include those on the perfect crystal, and any on an element, but not those behind its hull of competing phases."]}}